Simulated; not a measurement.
{"formula": "CoPd3", "space_group": "Imm2", "property": "a calculation that gave no result", "of": {"calculation": "small strains"}, "method": {"name": "small strains, for the crystal as relaxed in r²SCAN", "program": "The DFT code for the ground state"}, "notes": ["The remaining notes are on the crystal's structure and ground state.", "r²SCAN puts the magnetic metals Cr, Fe and Co too low in energy beside many of their compounds, so one that has been made can seem unstable, most of all where that element is among its competing phases.", "r²SCAN can give a metal moments that are too large, or that the real one lacks, and can choose the wrong order."], "caution": "The crystal's structure or ground state is in some doubt; see the notes after the results.", "structure": {"cell": {"a": 2.739, "b": 8.855, "c": 4.718}, "sites": [["Co", "2a", 0, 0, 0], ["Pd", "2b", 0, 0.5, 0.0223], ["Pd", "4d", 0, 0.2615, 0.6596]], "relaxed_in": "r²SCAN", "starting_structure": "a calculated one from the Alexandria database"}, "ground_state": {"method": "r²SCAN", "program": "dft", "energy_above_hull_meV_per_atom": 55, "magnetic_order": "ferromagnetic", "kind_of_order_is_decided_in_this_method": false}, "notes_on_the_results": {"notes": ["A strained cell's electrons did not reach self-consistency.", "The remaining notes are on the crystal's structure and ground state.", "Another structure of this formula, one from Alexandria in space group P4/mmm, lies 50 meV per atom below the crystal.", "The magnetic order is undecided, since the lowest states are too close to rank with confidence."]}, "run_times": {"this_calculation": ["r²SCAN relaxation in a fixed cell for the elastic constants, 6 runs (8 atoms, 16×16×16 k-mesh, spin-polarised): from 7.5 min (3 steps) to 20 min (4 steps) on 16 vCPUs (Intel Xeon), summing to 86 min.", "r²SCAN relaxation in a fixed cell for the elastic constants, 6 runs (8 atoms, 16×16×16 k-mesh, spin-polarised): from 38 min to 4.5 h (both of those: 5 steps) on 16 vCPUs (Intel Xeon), summing to 8.8 h.", "r²SCAN relaxation in a fixed cell for the elastic constants, with its SCF unconverged, 9 runs (8 atoms, 16×16×16 k-mesh, spin-polarised): from 21 min to 82 min on 16 vCPUs, summing to 7.4 h.", "r²SCAN relaxation in a fixed cell for the elastic constants, with its SCF unconverged, 7 runs (8 atoms, 16×16×16 k-mesh, spin-polarised): 31 to 66 min each on 32 vCPUs (Intel Xeon), summing to 5.3 h.", "Together these used 453 vCPU-hours."]}}